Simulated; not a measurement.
{"property": "capture of carriers at a defect's level", "host": "monoclinic ZrO₂", "formula": "ZrO2", "space_group": "P2_1/c", "defect": "Ga on a site of Zr", "symbol": "Ga_Zr", "level": "(0/-1)", "series": ["Capture at the levels of Ga_Zr in monoclinic ZrO₂", "Capture at the (0/-1) level of Ga_Zr in monoclinic ZrO₂, alone and with a neighbouring defect", "Capture at the (0/-1) level of defects on a site of Zr in monoclinic ZrO₂", "Capture at the (0/-1) level of Ga on a cation's site, in several hosts"], "method": "Every value is calculated by DFT, and not measured, in our plane-wave PAW DFT code. Each is under its method's name: the screened hybrid HSE06; DD-r²SCAN, which is r²SCAN with a share of 1/ε∞ = 0.206 of unscreened exact exchange; the middle-range hybrid HISS; or plain r²SCAN, whose gap is too narrow. The cell has 144 sites, on r²SCAN's lattice, with one mean-value k-point and smooth cutoffs centred on 510 eV (HSE06 and HISS) and 540 eV (DD-r²SCAN and r²SCAN). Each charge's start came from a search of many sites, shapes and spins in r²SCAN and HSE06, on an earlier build. HSE06 relaxed those starts. To find two states that a downhill path joins, one charge's structure is then given the other charge and relaxed. Each method relaxed both states at those spins, and followed each along the line through the minima, with closed shells kept unpolarised. Lower electronic states were searched for at both minima's structures, and not at the other points. The points take a looser SCF tolerance than the default, which moved a test's energy by under 0.2 meV. Where the carrier leaves its orbital on the defect, the difference of the two curves is extended as a straight line. Levels have Kumagai and Oba's correction (Phys. Rev. B 89, 195205), and count from that method's own band edges. The ions beyond the cell are added, as a second vibration that a point charge displaces, to the relaxation energies, Huang–Rhys factors, light, barriers and cross-sections. Cross-sections follow Alkauskas, Yan and Van de Walle (Phys. Rev. B 90, 075202), on each method's anharmonic curves. All take HSE06's electron–phonon coupling with the bands within 26 meV of the edge, uncorrected for the cell's charge, and a point charge's Sommerfeld factor at HSE06's harmonic mean mass. That analysis is by our own code. There is no spin–orbit coupling, dispersion term, vibrational entropy or narrowing of the gap by vibrations.", "lab_check": {"result": "This kind missed most of the marks that were set before it was compared with measurements. Only its levels passed. The figures are HSE06's, mostly for Si, Ge and GaN, and no gate oxide or silicon nitride was checked.", "levels": "Passed in HSE06 and DD-r²SCAN, and missed in the other two. 55 of 57 were found, and missed by 0.13 eV on average (10% of the gap), and by up to 0.67. DD-r²SCAN's missed by 0.13, HISS's by 0.18 and r²SCAN's by 0.28. Differences within a host missed by 0.14 eV, which is 90% of their mean size, though those over 0.2 eV had the right sign in 93% of pairs. The only three in oxides (Ga₂O₃ and ZnO) were all about 0.4 eV too shallow (34 to 71% of their depth). HSE06's gaps of GaN and AlN are 8% too narrow, and the other hybrids' 5 to 16% too wide. Oxides' gaps may be further off.", "relaxation_energies": "Missed. 20 were too large by 0.17 eV on average (53% of the measured mean), as an offset and not a factor, and the other hybrids' were larger still. In GaN about 0.07 eV of that comes from how the measured ones are defined. Changes within a host were good to 28%, and those over 0.1 eV had the right sign in 96% of pairs. Ten phonon energies were 37% too low, largely as they leave out the ions beyond the cell.", "light": "Missed. All 16 energies were too low, by 0.45 eV on average (17%; DD-r²SCAN's missed by 12% and HISS's by 11%) and by up to 1.3 in ZnO, though changes over 0.2 eV within a host all had the right sign. Ten widths in GaN were within 11% on average, but their order was unreliable.", "cross_sections": "Missed badly. 30 of 44 got a value. The 16 that release under three times their relaxation energy were off by a median factor of 10, and by up to 10⁵. The other 14 were off by a median factor of about 6,000, and by up to 10¹⁰ or more, nearly all too low, as were all 7 at attractive centres.", "barriers": "Missed. The cross-sections' own had a value for only 11, which missed by 0.02 eV on average, or as much as their size. Of the 16 classical barriers on the curves, 8 were under 0.1 eV, and the rest were 0.12 to 2.3 eV. So a high barrier or a small cross-section here doesn't show that the real capture is slow."}, "known_error": "A random sample, of 69 levels of 25 defects, was repeated in HSE06 in a cell about twice as large, at one k-point. In gaps over 2 eV the levels moved by 0.3% of the gap on average, the relaxation energies by 1.5% of their mean and the barriers by 5% of theirs. In narrower gaps those were 1.3%, 7% and 27%, the last mostly in a few cases. Cross-sections typically moved under twofold, but at worst by over 10⁵ (in Ge). By the later, fuller set of those repeats, about one in nine distances between the minima, and one in seven Huang–Rhys factors, moved by 10% or more. Searching 26 crossings in all coordinates changed their barriers by about 20% of their mean, and lowered 5 by over 0.1 eV. In a small cell, VASP's HSE06 repeated 172 sums of the two relaxation energies to 0.3% of their mean in the wider gaps, and to 0.5% in the narrower. In one more it ended in another electronic state, and was 55% higher. A barrier that rests on an extended curve is rough. Searching 61 defects again, with three times the random moves, found a lower state at 7 of their 183 stable charges (4%).", "definitions": "Q is the mass-weighted distance along the straight line from the higher charge's minimum (x = 0) to the lower's (x = 1). A charge's relaxation energy is its energy at the other's structure above its own minimum. Its phonon energy is from the cell's curvature along Q about that minimum, and its Huang–Rhys factor counts the phonons in its relaxation. A barrier on the curves is the least classical energy at which the two states meet, with the carrier at its band's edge. Tunnelling or a crossing off the line can make a real activation energy far lower, and a repulsive centre's field adds to it. Marcus's is (released − λ)²/4λ, for the mean relaxation energy λ, where the two are within twofold. A capture is inverted if it releases more than the final charge's relaxation energy. Light's energies are vertical ones, between the level and that band's edge. They're given where they lie in the gap and both charges keep the carrier on the defect, and don't show that it glows. A width is at half height, for a Gaussian. It takes one vibration along the line for all those in the cell, and so is narrower than they would give wherever soft and stiff ones both take part. A cross-section is for direct capture by many phonons alone, into one final structure, and is the coefficient over √(3kT/m), with the density-of-states mass. It leaves out capture through excited or hydrogen-like states, other vibrations, Auger capture and light, so a real one can be far larger. The carrier is taken to be in its band, though many oxides trap holes by themselves. A host's atom between the sites, with an empty site beside it, has sometimes just swung aside by about 1 Å, with its bonds whole. A small v is a vacancy.", "notes_with_values_in_HSE06_unless_they_name_another_method": ["In this host HSE06 traps a hole with no defect, about 0.18 eV from its band's edge. So a defect binds one only by as much as its level is deeper than that.", "Some of these results are doubtful; see the notes after them."], "band_gap_eV": {"HSE06": 5.29, "DD-r²SCAN": 6.01, "HISS": 6.14, "r²SCAN": 4.15}, "level_above_valence_band_eV": {"HSE06": 0.82, "DD-r²SCAN": 1.27, "HISS": 1.41, "r²SCAN": 0.15}, "distance_between_the_minima_u½Å": {"HSE06": 3.19, "DD-r²SCAN": 3.22, "HISS": 3.5, "r²SCAN": 2.38}, "longest_move_of_an_atom_Å": {"HSE06": 0.27, "DD-r²SCAN": 0.26, "HISS": 0.31, "r²SCAN": 0.17}, "part_of_each_relaxation_energy_from_ions_beyond_the_cell_eV": 0.27, "states": [{"charge": 0, "net_spin_μB": 1, "structure_in_HSE06": "One Ga lies 0.35 Å from a 7-fold site of Zr, with 6 O at 1.91 to 2.16 Å.", "relaxation_is_a_rough_one_from_an_extended_curve_in": "HSE06, DD-r²SCAN and r²SCAN", "relaxation_energy_eV": {"HSE06": 1.12, "DD-r²SCAN": 1.32, "HISS": 1.53, "r²SCAN": 0.78}, "phonon_energy_meV": {"HSE06": 30, "DD-r²SCAN": 31, "HISS": 31, "r²SCAN": 24}, "Huang_Rhys_factor": {"HSE06": 31.0, "DD-r²SCAN": 37.0, "HISS": 43.0, "r²SCAN": 24.0}}, {"charge": -1, "net_spin_μB": 0, "structure_in_HSE06": "One Ga lies on a 7-fold site of Zr, with 6 O at 1.93 to 2.31 Å.", "relaxation_energy_eV": {"HSE06": 1.41, "DD-r²SCAN": 1.46, "HISS": 1.58, "r²SCAN": 1.02}, "phonon_energy_meV": {"HSE06": 33, "DD-r²SCAN": 33, "HISS": 32, "r²SCAN": 35}, "Huang_Rhys_factor": {"HSE06": 38.0, "DD-r²SCAN": 39.0, "HISS": 44.0, "r²SCAN": 25.0}}], "electron_capture": {"reaction": "Ga_Zr(0) + e⁻ → Ga_Zr(-1)", "centre": "neutral", "energy_released_eV": {"HSE06": 4.47, "DD-r²SCAN": 4.74, "HISS": 4.73, "r²SCAN": 4.0}, "barrier_on_the_curves_eV": {"DD-r²SCAN": "over 2.5", "HISS": "over 2.5"}, "Marcus's_barrier_eV": {"HSE06": 2.03, "DD-r²SCAN": 2.01, "HISS": 1.62, "r²SCAN": "over 2.5"}, "emitted_light_eV": {"HSE06": 3.05, "DD-r²SCAN": 3.28, "HISS": 3.15, "r²SCAN": 2.98}, "its_width_at_0_K_eV": {"HSE06": 0.56, "DD-r²SCAN": 0.56, "HISS": 0.57, "r²SCAN": 0.56}, "doubts_on_the_cross_section": "In HSE06 the capture releases over three times its relaxation energy, where one vibration gives far too little, and other routes usually take over. The coupling along the line is very weak, as it is where symmetry forbids it, so other vibrations, or a band just past the edge, may carry the capture.", "direct_multiphonon_cross_section_at_300_K_cm²": {"HSE06": "under 1e-24", "DD-r²SCAN": "under 1e-24", "HISS": "under 1e-24", "r²SCAN": "under 1e-24"}, "in_HSE06": {"coupling_eV_per_u½Å": 0.0001, "coupling_taken_at": "Ga_Zr(0)", "Sommerfeld_factor_at_300_K": 1.0}}, "hole_capture": {"reaction": "Ga_Zr(-1) + h⁺ → Ga_Zr(0)", "centre": "attractive", "energy_released_eV": {"HSE06": 0.82, "DD-r²SCAN": 1.27, "HISS": 1.41, "r²SCAN": 0.15}, "barrier_rests_on_an_extended_curve_in": "HSE06, DD-r²SCAN, HISS and r²SCAN", "barrier_on_the_curves_eV": {"HSE06": 0.03, "DD-r²SCAN": 0.0, "HISS": 0.01}, "Marcus's_barrier_eV": {"HSE06": 0.04, "DD-r²SCAN": 0.0, "HISS": 0.0, "r²SCAN": 0.16}, "absorbed_light_that_frees_the_carrier_eV": {"HSE06": 2.24, "DD-r²SCAN": 2.73, "HISS": 2.99, "r²SCAN": 1.18}, "doubts_on_the_cross_section": "A value over 1.3e-14 cm² passes what s-wave scattering allows at 300 K, so it only shows that the capture is very fast.", "direct_multiphonon_cross_section_at_300_K_cm²": {"HSE06": 4.5e-13, "DD-r²SCAN": 9.7e-13, "HISS": 8.5e-13, "r²SCAN": 4.3e-15}, "its_range_among_the_hybrids_in_decades": 0.3, "in_HSE06": {"coupling_eV_per_u½Å": 0.045, "coupling_taken_at": "Ga_Zr(0)", "Sommerfeld_factor_at_300_K": 13.0, "coefficient_at_300_K_cm³_per_s": 2.9e-06, "cross_section_cm²": {"150 K": 8.7e-13, "450 K": 3.1e-13}, "its_activation_energy_near_300_K_eV": -0.02}}, "agreement_between_methods": {"the_level_lies": {"in the gap's lower half": "HSE06, DD-r²SCAN, HISS and r²SCAN"}, "the_lower_barrier_on_the_curves_is": {"the hole's": "HSE06, DD-r²SCAN, HISS and r²SCAN"}, "the_electron's_capture_is": {"inverted": "HSE06, DD-r²SCAN, HISS and r²SCAN"}, "the_hole's_capture_is": {"not inverted": "HSE06, DD-r²SCAN, HISS and r²SCAN"}, "range_of_λ_among_the_hybrids_as_percent_of_its_mean": 21}, "atoms_in_HSE06": {"orbital_that_takes_the_carrier": "By Löwdin's projections at x = 0.5 and one k-point, which can make like atoms differ, it has 69% on O6 (mostly p) and 6% on O7 (mostly p), and 3% on the half of the atoms that is furthest from the defect.", "bonds_and_near_distances_that_change_most_Å_from_0_to_-1": ["O2–Ga1 2.019 → 2.314", "Zr2–O6 2.286 → 2.085", "O6–Ga1 2.163 → 1.966", "O6–Zr1 2.289 → 2.137", "Zr2–O8 2.203 → 2.317", "Zr2–O9 2.098 → 2.208"], "columns": "atom | place at x = 0, in Å from the defect's middle | move to x = 1, in Å | moments at x = 0 and 1, in μB | Bader charges likewise", "nearest_atoms": ["Ga1 | 0.00 0.00 0.00 | -0.12 -0.19 0.14 | 0.01 0.00 | 2.05 2.04", "O1 | -1.69 0.89 -0.09 | -0.01 0.00 0.00 | 0.02 0.00 | -1.32 -1.33", "O2 | 1.10 1.35 -1.02 | 0.03 0.02 -0.01 | 0.00 0.00 | -1.38 -1.36", "O3 | 0.70 1.10 1.55 | -0.02 -0.03 0.00 | 0.00 0.00 | -1.37 -1.37", "O4 | -0.78 -0.90 -1.64 | -0.01 0.00 -0.02 | 0.02 0.00 | -1.32 -1.33", "O5 | 1.50 -1.27 -0.64 | -0.01 -0.01 -0.01 | 0.01 0.00 | -1.38 -1.38", "O6 | -1.12 -1.58 0.96 | 0.02 -0.09 0.02 | 0.83 0.00 | -0.80 -1.34", "Zr1 | -0.36 -2.44 2.94 | -0.03 0.06 -0.07 | 0.00 0.00 | 2.72 2.72", "O7 | -1.61 -0.93 3.56 | -0.02 0.01 0.07 | 0.04 0.00 | -1.32 -1.34", "Zr2 | -2.97 -2.89 0.66 | 0.15 0.08 0.01 | 0.01 0.00 | 2.72 2.73", "O8 | -4.04 -3.92 -0.97 | 0.02 0.02 -0.01 | 0.00 0.00 | -1.39 -1.39", "O9 | -4.47 -3.98 1.64 | 0.03 0.02 0.00 | 0.00 0.00 | -1.38 -1.40"]}, "curves_in_HSE06": {"columns": "x | Q in u½Å | the cell's energy in eV above its own minimum, of Ga_Zr(0) | of Ga_Zr(-1). Brackets mark a point that the curve leaves out, as one charge's electrons are changing their state there or before it, and a dash one that wasn't obtained.", "points": ["-1.35 | -4.30 | 2.652 | 6.430", "-1.04 | -3.30 | 1.436 | 4.672", "-0.71 | -2.26 | 0.624 | 3.243", "-0.37 | -1.17 | 0.157 | 2.083", "0.00 | 0.00 | 0.000 | 1.141", "0.25 | 0.80 | 0.067 | 0.657", "0.50 | 1.59 | 0.253 | 0.301", "0.75 | 2.39 | 0.514 | 0.078", "1.00 | 3.19 | (0.673) | 0.000", "1.34 | 4.27 | (0.839) | 0.157", "1.66 | 5.27 | (1.284) | 0.622", "1.96 | 6.25 | – | 1.425", "2.27 | 7.23 | – | 2.629"]}, "host_crystal": {"primitive_cell_Å": ["5.1534 0.0000 -0.0098", "0.0000 5.2249 0.0000", "-0.8617 0.0000 5.2606"], "supercell_matrix": [[-1, -2, -1], [1, -2, 1], [-2, 1, 1]], "nearest_image_Å": 12.5, "means_over_directions_in_r²SCAN": {"optical_permittivity": 4.86, "static_permittivity": 20.1, "mean_longitudinal_optical_phonon_meV": 87}, "masses_of_one_band_and_valley_in_HSE06": {"electron": {"density_of_states": 3.1, "harmonic_mean": 1.4}, "hole": {"density_of_states": 3.3, "harmonic_mean": 2.6}}}, "notes_on_the_results": {"notes_with_values_in_HSE06_unless_they_name_another_method": ["The search for starts, in HSE06 or r²SCAN, met a state well under its own lowest Ga_Zr(0), at this charge or another, in which the host had rearranged further or another defect had formed. That state wasn't taken as a start.", "In HISS the carrier changes its orbital on the defect between the minima. The curves keep to one orbital, so barriers beyond that change are less sure."]}, "run_times": ["HSE06 relaxation and search for lower electronic states in our DFT code, 3 runs (144 atoms): 23 to 28 s each on one H100.", "HSE06 in our DFT code: both charges' relaxations, the points of both curves, and the searches for lower electronic states (144 atoms): 175 s on one H100.", "HSE06 relaxation of the perfect supercell, and band edges in the primitive cell, in our DFT code (144 atoms): 16 s on one H200.", "HSE06 electron–phonon couplings with the band edges in our DFT code (144 atoms): 135 s on one H100.", "DD-r²SCAN in our DFT code: both charges' relaxations, the points of both curves, and the searches for lower electronic states (144 atoms): 227 s on one H100.", "DD-r²SCAN relaxation of the perfect supercell, and band edges in the primitive cell, in our DFT code (144 atoms): 24 s on one H200.", "HISS in our DFT code: both charges' relaxations, the points of both curves, and the searches for lower electronic states (144 atoms): 238 s on one H100.", "HISS relaxation of the perfect supercell, and band edges in the primitive cell, in our DFT code (144 atoms): 33 s on one H200.", "r²SCAN in our DFT code: both charges' relaxations, the points of both curves, and the searches for lower electronic states (144 atoms): 2,670 s on 32 vCPUs (Intel Xeon).", "r²SCAN relaxation of the perfect supercell, and band edges in the primitive cell, in our DFT code (144 atoms): 12 s on 32 vCPUs (AMD EPYC)."]}